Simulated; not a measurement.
{"property": "capture of carriers at a defect's level", "host": "β-Si₃N₄", "formula": "Si3N4", "space_group": "P6_3/m", "defect": "As on a site of N", "symbol": "As_N", "level": "(+1/0)", "lies_on": "site 2 of N's 2 kinds (3 Si at a mean 1.74 Å in the crystal)", "method": "Every value is calculated by DFT, and not measured, in our plane-wave PAW DFT code. Each is under its method's name: the screened hybrid HSE06; DD-r²SCAN, which is r²SCAN with a share of 1/ε∞ = 0.248 of unscreened exact exchange; the middle-range hybrid HISS; or plain r²SCAN, whose gap is too narrow. The cell has 168 sites, on r²SCAN's lattice, with one mean-value k-point and smooth cutoffs centred on 480 eV (HSE06 and HISS) and 510 eV (DD-r²SCAN and r²SCAN). Each charge's start came from a search of many sites, shapes and spins in r²SCAN and HSE06. HSE06 relaxed those starts. To find two states that a downhill path joins, one charge's structure is then given the other charge and relaxed. Each method relaxed both states at those spins, and followed each along the line through the minima, with closed shells kept unpolarised. Lower electronic states were searched for at both minima's structures, and not at the other points. The points take a looser SCF tolerance than the default, which moved a test's energy by under 0.2 meV. Where the carrier leaves its orbital on the defect, the difference of the two curves is extended as a straight line. Levels have Kumagai and Oba's correction (Phys. Rev. B 89, 195205), and count from that method's own band edges. The ions beyond the cell are added, as a second vibration that a point charge displaces, to the relaxation energies, Huang–Rhys factors, light, barriers and cross-sections. Cross-sections follow Alkauskas, Yan and Van de Walle (Phys. Rev. B 90, 075202), on each method's anharmonic curves. All take HSE06's electron–phonon coupling with the bands within 26 meV of the edge, uncorrected for the cell's charge, and a point charge's Sommerfeld factor at HSE06's harmonic mean mass. That analysis is by our own code. There is no spin–orbit coupling, dispersion term, vibrational entropy or narrowing of the gap by vibrations.", "lab_check": {"result": "This kind missed most of the marks that were set before it was compared with measurements. Only its levels passed. The figures are HSE06's, mostly for Si, Ge and GaN, and no gate oxide or silicon nitride was checked.", "levels": "Passed in HSE06 and DD-r²SCAN, and missed in the other two. 55 of 57 were found, and missed by 0.13 eV on average (10% of the gap), and by up to 0.67. DD-r²SCAN's missed by 0.13, HISS's by 0.18 and r²SCAN's by 0.28. Differences within a host missed by 0.14 eV, which is 90% of their mean size, though those over 0.2 eV had the right sign in 93% of pairs. The only three in oxides (Ga₂O₃ and ZnO) were all about 0.4 eV too shallow (34 to 71% of their depth). HSE06's gaps of GaN and AlN are 8% too narrow, and the other hybrids' 5 to 16% too wide. Oxides' gaps may be further off.", "relaxation_energies": "Missed. 20 were too large by 0.17 eV on average (53% of the measured mean), as an offset and not a factor, and the other hybrids' were larger still. In GaN about 0.07 eV of that comes from how the measured ones are defined. Changes within a host were good to 28%, and those over 0.1 eV had the right sign in 96% of pairs. Ten phonon energies were 37% too low, largely as they leave out the ions beyond the cell.", "light": "Missed. All 16 energies were too low, by 0.45 eV on average (17%; DD-r²SCAN's missed by 12% and HISS's by 11%) and by up to 1.3 in ZnO, though changes over 0.2 eV within a host all had the right sign. Ten widths in GaN were within 11% on average, but their order was unreliable.", "cross_sections": "Missed badly. 30 of 44 got a value. The 16 that release under three times their relaxation energy were off by a median factor of 10, and by up to 10⁵. The other 14 were off by a median factor of about 6,000, and by up to 10¹⁰ or more, nearly all too low, as were all 7 at attractive centres.", "barriers": "Missed. The cross-sections' own had a value for only 11, which missed by 0.02 eV on average, or as much as their size. Of the 16 classical barriers on the curves, 8 were under 0.1 eV, and the rest were 0.12 to 2.3 eV. So a high barrier or a small cross-section here doesn't show that the real capture is slow."}, "known_error": "A random sample, of 69 levels of 25 defects, was repeated in HSE06 in a cell about twice as large, at one k-point. In gaps over 2 eV the levels moved by 0.3% of the gap on average, the relaxation energies by 1.5% of their mean and the barriers by 5% of theirs. In narrower gaps those were 1.3%, 7% and 27%, the last mostly in a few cases. Cross-sections typically moved under twofold, but at worst by over 10⁵ (in Ge). By the later, fuller set of those repeats, about one in nine distances between the minima, and one in seven Huang–Rhys factors, moved by 10% or more. Searching 26 crossings in all coordinates changed their barriers by about 20% of their mean, and lowered 5 by over 0.1 eV. In a small cell, VASP's HSE06 repeated 172 sums of the two relaxation energies to 0.3% of their mean in the wider gaps, and to 0.5% in the narrower. In one more it ended in another electronic state, and was 55% higher. A barrier that rests on an extended curve is rough. Searching 47 defects again, with three times the random moves, found a state that was over 0.1 eV lower at 5 of their 154 stable charges (3%), all in oxides.", "definitions": "Q is the mass-weighted distance along the straight line from the higher charge's minimum (x = 0) to the lower's (x = 1). A charge's relaxation energy is its energy at the other's structure above its own minimum. Its phonon energy is from the cell's curvature along Q about that minimum, and its Huang–Rhys factor counts the phonons in its relaxation. A barrier on the curves is the least classical energy at which the two states meet, with the carrier at its band's edge. Tunnelling or a crossing off the line can make a real activation energy far lower, and a repulsive centre's field adds to it. Marcus's is (released − λ)²/4λ, for the mean relaxation energy λ, where the two are within twofold. A capture is inverted if it releases more than the final charge's relaxation energy. Light's energies are vertical ones, between the level and that band's edge. They're given where they lie in the gap and both charges keep the carrier on the defect, and don't show that it glows. A width is at half height, for a Gaussian. It takes one vibration along the line for all those in the cell, and so is narrower than they would give wherever soft and stiff ones both take part. A cross-section is for direct capture by many phonons alone, into one final structure, and is the coefficient over √(3kT/m), with the density-of-states mass. It leaves out capture through excited or hydrogen-like states, other vibrations, Auger capture and light, so a real one can be far larger. The carrier is taken to be in its band, though many oxides trap holes by themselves. A host's atom between the sites, with an empty site beside it, has sometimes just swung aside by about 1 Å, with its bonds whole. A small v is a vacancy.", "notes_with_values_in_HSE06_unless_they_name_another_method": ["Some of these results are doubtful; see the notes after them."], "band_gap_eV": {"HSE06": 5.77, "DD-r²SCAN": 6.95, "HISS": 6.62, "r²SCAN": 4.99}, "level_above_valence_band_eV": {"HSE06": 0.88, "DD-r²SCAN": 1.33, "HISS": 1.21, "r²SCAN": 0.32}, "distance_between_the_minima_u½Å": {"HSE06": 2.82, "DD-r²SCAN": 2.9, "HISS": 2.92, "r²SCAN": 2.75}, "longest_move_of_an_atom_Å": {"HSE06": 0.43, "DD-r²SCAN": 0.44, "HISS": 0.45, "r²SCAN": 0.41}, "part_of_each_relaxation_energy_from_ions_beyond_the_cell_eV": 0.21, "states": [{"charge": 1, "net_spin_μB": 1, "structure_in_HSE06": "One As lies 0.99 Å from a 3-fold site of N, with 3 Si at 2.24 to 2.52 Å and 4 N at 2.67 to 2.81 Å. Of the host's other atoms, these have drawn together: Si–N from 3.11 to 1.97 Å.", "relaxation_is_a_rough_one_from_an_extended_curve_in": "r²SCAN", "relaxation_energy_eV": {"HSE06": 0.99, "DD-r²SCAN": 1.01, "HISS": 1.0, "r²SCAN": 0.8}, "phonon_energy_meV": {"HSE06": 42, "DD-r²SCAN": 42, "HISS": 43, "r²SCAN": 37}, "Huang_Rhys_factor": {"HSE06": 20.0, "DD-r²SCAN": 21.0, "HISS": 20.0, "r²SCAN": 18.0}}, {"charge": 0, "net_spin_μB": 0, "structure_in_HSE06": "One As lies 0.90 Å from a 3-fold site of N, with 3 Si at 2.17 to 2.19 Å and 4 N at 2.78 to 2.81 Å.", "relaxation_energy_eV": {"HSE06": 1.44, "DD-r²SCAN": 1.55, "HISS": 1.61, "r²SCAN": 1.36}, "phonon_energy_meV": {"HSE06": 47, "DD-r²SCAN": 48, "HISS": 50, "r²SCAN": 46}, "Huang_Rhys_factor": {"HSE06": 28.0, "DD-r²SCAN": 29.0, "HISS": 30.0, "r²SCAN": 27.0}}], "electron_capture": {"reaction": "As_N(+1) + e⁻ → As_N(0)", "centre": "attractive", "energy_released_eV": {"HSE06": 4.89, "DD-r²SCAN": 5.62, "HISS": 5.42, "r²SCAN": 4.67}, "barrier_on_the_curves_eV": {"HSE06": "over 2.5", "DD-r²SCAN": "over 2.5", "HISS": "over 2.5", "r²SCAN": "over 2.5"}, "Marcus's_barrier_eV": {"HSE06": "over 2.5", "DD-r²SCAN": "over 2.5", "HISS": "over 2.5", "r²SCAN": "over 2.5"}, "emitted_light_eV": {"HSE06": 3.45, "DD-r²SCAN": 4.06, "HISS": 3.81, "r²SCAN": 3.31}, "its_width_at_0_K_eV": {"HSE06": 0.56, "DD-r²SCAN": 0.57, "HISS": 0.57, "r²SCAN": 0.56}, "absorbed_light_that_frees_the_carrier_eV": {"DD-r²SCAN": 6.63, "HISS": 6.42}, "doubts_on_the_cross_section": "In HSE06 the capture releases over three times its relaxation energy, where one vibration gives far too little, and other routes usually take over. An attractive centre often captures much faster through its hydrogen-like states.", "direct_multiphonon_cross_section_at_300_K_cm²": {"HSE06": "under 1e-24", "DD-r²SCAN": "under 1e-24", "HISS": "under 1e-24", "r²SCAN": "under 1e-24"}, "in_HSE06": {"coupling_eV_per_u½Å": 0.0074, "coupling_taken_at": "As_N(0)", "Sommerfeld_factor_at_300_K": 14.0}}, "hole_capture": {"reaction": "As_N(0) + h⁺ → As_N(+1)", "centre": "neutral", "energy_released_eV": {"HSE06": 0.88, "DD-r²SCAN": 1.33, "HISS": 1.21, "r²SCAN": 0.32}, "barrier_rests_on_an_extended_curve_in": "DD-r²SCAN and r²SCAN", "barrier_on_the_curves_eV": {"HSE06": 0.01, "DD-r²SCAN": 0.06, "HISS": 0.03}, "Marcus's_barrier_eV": {"HSE06": 0.02, "DD-r²SCAN": 0.0, "HISS": 0.0, "r²SCAN": 0.13}, "emitted_light_eV": {"DD-r²SCAN": 0.32, "HISS": 0.2}, "absorbed_light_that_frees_the_carrier_eV": {"HSE06": 2.32, "DD-r²SCAN": 2.89, "HISS": 2.82, "r²SCAN": 1.68}, "direct_multiphonon_cross_section_at_300_K_cm²": {"HSE06": 4.6e-16, "DD-r²SCAN": 1.7e-16, "HISS": 3.1e-16, "r²SCAN": 1.5e-17}, "its_range_among_the_hybrids_in_decades": 0.4, "in_HSE06": {"coupling_eV_per_u½Å": 0.0048, "coupling_taken_at": "As_N(+1)", "Sommerfeld_factor_at_300_K": 1.0, "coefficient_at_300_K_cm³_per_s": 5.3e-09, "cross_section_cm²": {"150 K": 7e-16, "450 K": 3.4e-16}, "its_activation_energy_near_300_K_eV": -0.02}}, "agreement_between_methods": {"the_level_lies": {"in the gap's lower half": "HSE06, DD-r²SCAN, HISS and r²SCAN"}, "the_lower_barrier_on_the_curves_is": {"the hole's": "HSE06, DD-r²SCAN, HISS and r²SCAN"}, "the_electron's_capture_is": {"inverted": "HSE06, DD-r²SCAN, HISS and r²SCAN"}, "the_hole's_capture_is": {"not inverted": "HSE06 and r²SCAN", "inverted": "DD-r²SCAN and HISS"}, "range_of_λ_among_the_hybrids_as_percent_of_its_mean": 7}, "atoms_in_HSE06": {"orbital_that_takes_the_carrier": "By Löwdin's projections at x = 0.5 and one k-point, which can make like atoms differ, it has 42% on As1 (mostly p), 10% on N1 (mostly p), 10% on N2 (mostly p), 9% on Si3 (mostly p), 6% on N3 (mostly p) and 6% on N4 (mostly p), and 2% on the half of the atoms that is furthest from the defect.", "bonds_and_near_distances_that_change_most_Å_from_+1_to_0": ["Si3–N5 1.973 → 2.622", "Si3–As1 2.518 → 2.169", "Si4–N5 1.832 → 1.750", "N5–Si6 1.827 → 1.755", "Si5–N5 1.828 → 1.756", "Si1–As1 2.236 → 2.190"], "columns": "atom | place at x = 0, in Å from the defect's middle | move to x = 1, in Å | moments at x = 0 and 1, in μB | Bader charges likewise", "nearest_atoms": ["As1 | 0.00 0.00 0.00 | -0.03 -0.10 0.00 | 0.42 0.00 | -1.11 -1.78", "Si1 | -0.57 -1.46 -1.59 | -0.04 -0.01 -0.02 | 0.03 0.00 | 2.92 2.96", "Si2 | -0.57 -1.46 1.59 | -0.04 -0.01 0.02 | 0.02 0.00 | 2.92 2.96", "Si3 | 2.46 0.52 0.00 | -0.36 -0.23 0.00 | 0.09 0.00 | 3.08 3.02", "N1 | 1.89 1.13 1.52 | 0.05 0.00 0.02 | 0.09 0.00 | -2.35 -2.38", "N2 | 1.89 1.13 -1.52 | 0.05 0.00 -0.02 | 0.09 0.00 | -2.35 -2.38", "N3 | -2.21 -0.85 1.50 | -0.04 -0.03 0.03 | 0.05 0.00 | -2.37 -2.39", "N4 | -2.21 -0.85 -1.50 | -0.04 -0.03 -0.03 | 0.05 0.00 | -2.37 -2.39", "N5 | 4.25 1.36 -0.01 | 0.22 0.07 0.00 | 0.00 0.00 | -2.40 -2.38", "Si4 | 4.82 -0.38 -0.01 | -0.02 0.09 0.00 | 0.01 0.00 | 3.17 3.19", "Si5 | 4.42 2.40 1.49 | 0.03 0.00 -0.03 | 0.00 0.00 | 3.18 3.19", "Si6 | 4.42 2.40 -1.50 | 0.03 0.00 0.03 | 0.00 0.00 | 3.18 3.19"]}, "curves_in_HSE06": {"columns": "x | Q in u½Å | the cell's energy in eV above its own minimum, of As_N(+1) | of As_N(0). Brackets mark a point that the curve leaves out, as one charge's electrons are changing their state there or before it, and a dash one that wasn't obtained.", "points": ["-0.78 | -2.19 | 2.688 | 5.373", "-0.64 | -1.79 | 1.469 | 3.928", "-0.47 | -1.32 | 0.630 | 2.797", "-0.37 | -1.03 | 0.335 | 2.311", "0.00 | 0.00 | 0.000 | 1.234", "0.25 | 0.70 | 0.074 | 0.768", "0.50 | 1.41 | 0.239 | 0.392", "0.75 | 2.11 | 0.467 | 0.114", "1.00 | 2.82 | 0.781 | 0.000", "1.29 | 3.63 | (1.236) | 0.201", "1.49 | 4.19 | – | 0.628", "1.70 | 4.80 | – | 1.427", "1.92 | 5.40 | – | 2.628"]}, "host_crystal": {"primitive_cell_Å": ["0.0000 0.0000 -2.9061", "3.8027 -6.5865 0.0000", "-7.6055 0.0000 0.0000"], "supercell_matrix": [[0, 2, 1], [0, 1, -1], [-4, -1, 0]], "nearest_image_Å": 13.2, "means_over_directions_in_r²SCAN": {"optical_permittivity": 4.02, "static_permittivity": 7.75, "mean_longitudinal_optical_phonon_meV": 130}, "masses_of_one_band_and_valley_in_HSE06": {"electron": {"density_of_states": 0.71, "harmonic_mean": 0.47}, "hole": {"density_of_states": 1.0, "harmonic_mean": 0.96}}}, "notes_on_the_results": {"notes_with_values_in_HSE06_unless_they_name_another_method": ["This As_N(+1) lies 0.72 eV above the lowest that was found at that charge, which lies on site 1 of N's 2 kinds (3 Si at a mean 1.73 Å in the crystal). The level between the two charges' lowest states, which needs a change of site, is at 1.60 eV from the valence band's edge.", "As_N(+1) is never the lowest charge (a negative U), by at least 0.05 eV: +2 and 0 are equal at 1.65 eV from the valence band's edge, though their lowest states and its own aren't all on one kind of site."]}, "run_times": ["HSE06 relaxation and search for lower electronic states in our DFT code, 4 runs (168 atoms): 16 to 25 s each on one H200.", "HSE06 in our DFT code: both charges' relaxations, the points of both curves, and the searches for lower electronic states (168 atoms): 121 s on one H200.", "HSE06 relaxation of the perfect supercell, and band edges in the primitive cell, in our DFT code (168 atoms): 27 s on one H200.", "HSE06 electron–phonon couplings with the band edges in our DFT code (168 atoms): 99 s on one H100.", "DD-r²SCAN in our DFT code: both charges' relaxations, the points of both curves, and the searches for lower electronic states (168 atoms): 192 s on one H200.", "DD-r²SCAN relaxation of the perfect supercell, and band edges in the primitive cell, in our DFT code (168 atoms): 17 s on one H200.", "HISS in our DFT code: both charges' relaxations, the points of both curves, and the searches for lower electronic states (168 atoms): 210 s on one H200.", "HISS relaxation of the perfect supercell, and band edges in the primitive cell, in our DFT code (168 atoms): 37 s on one H200.", "r²SCAN in our DFT code: both charges' relaxations, the points of both curves, and the searches for lower electronic states (168 atoms): 603 s on 32 vCPUs (Intel Xeon).", "r²SCAN relaxation of the perfect supercell, and band edges in the primitive cell, in our DFT code (168 atoms): 12 s on 32 vCPUs (AMD EPYC)."]}